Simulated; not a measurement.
{"formula": "SrCaCuGe3", "space_group": "Fmmm", "property": "Bader charges", "method": {"name": "r²SCAN, with Bader's analysis of the density", "program": "our DFT code", "known_error": "In our tests on over 100 crystals, our DFT code's and VASP's mean charges of an element differed by 0.01 e in the median, and by about 0.3 e at most, in perchlorates, where our DFT code's match a calculation with all the electrons."}, "notes": ["A Bader charge is not an oxidation state: in a salt it's usually smaller, and in an alloy it also counts how the atoms share the space.", "Our own script averages the atoms' charges, and gives any maximum of the density on a bond between two like atoms of a non-metal or metalloid to those atoms.", "Electrons between the atoms, as in an electride, count as an atom's unless the density has a maximum there."], "values": {"mean_charges_e": {"Sr": 1.37, "Ca": 1.43, "Cu": -0.4, "Ge": -0.8}, "mean_basin_volumes_Å3": {"Sr": 19.2, "Ca": 15.0, "Cu": 20.1, "Ge": 27.3}}, "structure": {"cell": {"a": 8.367, "b": 9.033, "c": 14.417}, "sites": [["Sr", "8h", 0, 0.245, 0], ["Ca", "8f", 0.25, 0.25, 0.25], ["Cu", "8i", 0, 0, 0.3334], ["Ge", "8i", 0, 0, 0.1726], ["Ge", "16n", 0.2441, 0, 0.4135]], "relaxed_in": "r²SCAN", "starting_structure": "a calculated one from the Open Quantum Materials Database"}, "ground_state": {"method": "r²SCAN", "program": "our DFT code", "energy_above_hull_meV_per_atom": 1, "magnetic_order": "none"}, "run_times": {"this_property": ["Our DFT code, r²SCAN single point with Bader charges (12 atoms, 360 k-points): 17 s on 16 vCPUs (AMD EPYC)."]}}